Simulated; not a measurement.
{"formula": "Ag2Ga6Al", "space_group": "P-6m2", "property": "plasma frequency and Fermi velocity", "method": {"name": "r²SCAN", "program": "The DFT code and BoltzTraP2 26.3.1", "known_error": "In our tests on 28 metals, its plasma frequencies missed the measured ones by 13% in the median and were mostly too high, most of all in the magnets Fe and FeSn, at 1.7 and 2.6 times the measured."}, "notes": ["BoltzTraP2 interpolated the bands from 1815 irreducible k-points. The sums over the Fermi surface are at 300 K, without spin–orbit coupling. The plasma frequency is Drude's, unscreened. All electrons are taken to have one mean free path λ, which isn't calculated. Correlations that make electrons heavier are left out."], "values": {"plasma_frequency_eV": 9.12, "rms_fermi_velocity_1e5_m_per_s": 12.4, "resistivity_times_mean_free_path_1e-16_ohm_m2": 8.02, "lowest_plasma_frequency_eV": 9.11, "highest_plasma_frequency_eV": 9.13, "resistivity_times_mean_free_path_along_best_axis_1e-16_ohm_m2": 7.53, "resistivity_times_mean_free_path_along_worst_axis_1e-16_ohm_m2": 9.21}, "structure": {"cell": {"a": 2.891, "c": 21.63}, "sites": [["Ag", "2g", 0, 0, 0.3317], ["Ga", "2g", 0, 0, 0.1094], ["Ga", "2h", "1/3", "2/3", 0.2216], ["Ga", "2h", "1/3", "2/3", 0.4394], ["Al", "1c", "1/3", "2/3", 0]], "relaxed_in": "r²SCAN", "starting_structure": "a calculated one from the Alexandria database"}, "ground_state": {"method": "r²SCAN", "program": "dft", "energy_above_hull_meV_per_atom": 130, "magnetic_order": "none"}, "notes_on_the_results": {"notes": ["The plasma frequency is 9.11 eV in the ab plane and 9.13 along c, with a root mean square of 9.12. On their own k-mesh, these sums have 0.36 states per eV and atom at the Fermi level.", "The resistivity times λ is 7.53 × 10⁻¹⁶ Ω m² in the ab plane and 9.21 along c, with a harmonic mean of 8.02."]}, "run_times": {"this_property": ["r²SCAN single point with band energies, 2 runs (9 atoms, 392 k-points): 23 s (bands at 60 k-points) and 31 s (bands at 112 k-points) on 4 vCPUs (Intel Xeon).", "r²SCAN single point with band energies, 8 runs (9 atoms, 392 k-points): from 25 s (bands at 320 k-points) to 59 s (bands at 768 k-points) on 16 vCPUs (Intel Xeon), summing to 5.0 min.", "BoltzTraP2, band interpolation and Boltzmann transport, 5 runs (9 atoms): from 16 s (8 bands, 60 irreducible k-points) to 38 s (9 bands, 1,815 irreducible k-points) on 4 vCPUs, summing to 1.8 min.", "Together these used 91 vCPU-minutes."]}}